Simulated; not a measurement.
{"formula": "Cs2Li2TiO4", "space_group": "P-1", "property": "lattice thermal conductivity", "of": {"temperature_K": 600}, "method": {"name": "the phonons' Boltzmann equation with three-phonon, four-phonon and isotope scattering, and wave-like tunnelling between branches, on forces from r²SCAN", "program": "The DFT code, phono3py 4.13 and FourPhonon 1.3, with our own scripts for the force constants", "known_error": "In our tests near 300 K, some in PBEsol, crystals that were too anharmonic for this method or had imaginary modes came out at 0.3 to 4 times the measured value."}, "notes": ["The crystal is taken as perfectly ordered, and any mixing of its elements on one kind of site, as in a solid solution, would usually lower the conductivity, and greatly if their masses differ widely.", "An element's sites are numbered in the order in which the structure lists them.", "Wavevectors q are in the reciprocal axes of the conventional cell.", "The remaining notes are on the crystal's structure and ground state.", "In a wide-gap oxide of Ti, V, Nb, Ta, Mo or W, the gap in r²SCAN is typically 0 to 15% below the measured edge of absorption, by our tests."], "caution": "Some of these results are doubtful; see the notes after them.", "structure": {"cell": {"a": 5.795, "b": 5.903, "c": 9.387, "alpha": 83.46, "beta": 74.31, "gamma": 86.66}, "sites": [["Cs", "2i", 0.0308, 0.1474, 0.2831], ["Cs", "2i", 0.2831, 0.7262, 0.0147], ["Li", "2i", 0.1932, 0.5846, 0.4248], ["Li", "2i", 0.4299, 0.1793, 0.4402], ["Ti", "2i", 0.36, 0.3189, 0.7099], ["O", "2i", 0.13, 0.3619, 0.6047], ["O", "2i", 0.2389, 0.2047, 0.8987], ["O", "2i", 0.4038, 0.8626, 0.4021], ["O", "2i", 0.4767, 0.4265, 0.291]], "relaxed_in": "r²SCAN", "starting_structure": "a calculated one from the Materials Project"}, "values": {"conductivity_W_per_m_K": null}, "ground_state": {"method": "r²SCAN", "program": "dft", "energy_above_hull_meV_per_atom": 0, "magnetic_order": "none"}, "notes_on_the_results": {"notes": ["The conductivity isn't settled, since at 600 K the calculated widths of its phonons are on average 13.7% of their frequencies, and we trust this perturbation theory only up to 8%. Without four-phonon scattering, whose calculated rates are unsure once they are so high, the mean width would be 8.5%. The fitted force constants give no imaginary phonon.", "The solution itself came to 0.76 W/(m K), as a mean over directions. That and the figures below may be far off, and count as no values. In our tests, crystals that were too anharmonic mostly came out at 0.4 to 0.9 times their measured conductivities, but CuI at 4 times. The force constants were fitted to the forces in 142 randomly displaced supercells, with Born charges found by perturbation theory with r²SCAN.", "By direction, the solution came to 0.81 W/(m K) along a, 0.80 along b and 0.67 along c, and its principal values are 0.65, 0.80 and 0.82. The lowest lies 14° from the normal to a and b.", "The heat capacity is 2.27 MJ/(m³ K). In displacements as large as classical thermal motion's, the cubic forces are 26% of the harmonic ones. The strongest bonds set that figure, which says little of a loosely held atom. Over all the modes, most of which carry little heat, the phonons' widths are on average 13.7% of their frequencies, and would be 8.5% without four-phonon scattering. Four-phonon collisions make 27% of the scattering of those that carry the heat.", "Half of the heat is carried by phonons below 35 cm⁻¹, and nine tenths below 365, in a spectrum that reaches 795 and whose widest gap runs from 580 to 648. Half is carried by free paths of over 5.2 nm, in modes that hold 0.50% of the heat capacity. Half is carried by phonons that are faster than 1.9 km/s, and half by those that live longer than 2.6 ps. These medians follow whichever modes still carry the heat, so more scattering can raise them.", "By frequency, in steps of 100 cm⁻¹ from zero, the shares of the heat are 78, 8, 2, 3, 2, 1 and 3%, with 4% above 700. By branch, counted from the lowest at each wavevector, the first 6 carry 22, 23, 18, 2, 1 and 2%, and the other 48 together 32%.", "These are the 8 modes with the largest shares of the heat on this mesh of 405 wavevectors, each with its number of equivalent wavevectors, its frequency, speed and lifetime, and their joint share: branch 1 at q = (0, 0, 1/5), ×2, 15 cm⁻¹, 3.1 km/s, 10 ps, 4.2%; branch 3 at q = (1/9, 0, 0), ×2, 29 cm⁻¹, 4.1 km/s, 5.9 ps, 3.5%; branch 3 at q = (0, 0, 1/5), ×2, 23 cm⁻¹, 3.4 km/s, 7.6 ps, 3.4%; branch 2 at q = (1/9, 0, 0), ×2, 15 cm⁻¹, 2.5 km/s, 12 ps, 2.7%; branch 3 at q = (0, 1/9, 0), ×2, 27 cm⁻¹, 3.9 km/s, 4.3 ps, 2.3%; branch 2 at q = (0, 1/9, 0), ×2, 14 cm⁻¹, 2.4 km/s, 11 ps, 2.2%; branch 3 at q = (1/9, 0, 1/5), ×2, 36 cm⁻¹, 3.7 km/s, 3.7 ps, 2.0%; branch 2 at q = (1/9, 0, 1/5), ×2, 18 cm⁻¹, 2.1 km/s, 9.1 ps, 1.6%. The modes nearest Γ also stand for the longer waves that the mesh misses, so their shares, and those of the lowest frequencies, depend on the mesh. The four-phonon rates are sampled at random, so the lifetime and share of a mode that is scattered mostly that way can be far off.", "It would be 19% higher without four-phonon scattering, the same with one isotope of each element, and the same by relaxation times, which treat every collision as resisting the flow. Tunnelling between modes gives 57% of it, or 0.43 W/(m K), which is left out of the shares of the heat above. Our own correction for the longest sound waves, which phono3py's mesh samples poorly, gives 7% of the conductivity. In grains of 100 nm, whose walls scatter every phonon, it is 0.72 W/(m K), or 95% as much. That includes 0.43 W/(m K) of tunnelling, which was calculated again with the walls' scattering added to the modes' widths. Of the heat in those grains, tunnelling aside, half is carried below 36 cm⁻¹ and nine tenths below 405, and the lowest three branches carry 59%. With tunnelling, the conductivity within such a grain is 0.77 W/(m K) along a, 0.77 along b and 0.64 along c. Tunnelling isn't calculated again for the mean values without four-phonon scattering and with one isotope of each element, but is held at 0.43 W/(m K).", "By the fitted force constants, the lowest optical mode at Γ is 49 cm⁻¹, with 93% of its kinetic energy on Cs (89% on Cs2); and the lowest mode of the waves that double the cell, at q = (1/2, 1/2, 0), is 27 cm⁻¹, with 88% of its kinetic energy on Cs (80% on Cs2). Under 40 cm⁻¹ the fit can be off by tens of cm⁻¹, and can hide a weak instability. A mode can be low because its atoms are heavy, so these shares needn't show which atom is held most loosely.", "At 600 K its phonons are strongly damped. Heat then also shifts their frequencies, which is left out, and can change the value by a third or more.", "A separate calculation of its harmonic spectrum, by frozen waves, found no imaginary mode at its own wavevectors."]}, "run_times": {"this_property": ["Drawing of randomly displaced supercells: 3 s on 4 vCPUs (AMD EPYC).", "r²SCAN single point, 24 runs: from 13 s (54 atoms, 3 k-points) to 22 s (54 atoms, 4 k-points) on 4 vCPUs (AMD EPYC), summing to 6.8 min.", "r²SCAN single point, 122 runs: from 7 s (54 atoms, 6 k-points) to 21 s (90 atoms, 4 k-points) on 16 vCPUs, summing to 24 min.", "r²SCAN DFPT permittivity and Born charges with their ground state (18 atoms, 36 k-points, further k-points of its own for the field's response): 16 s on 16 vCPUs (AMD EPYC).", "phono3py and FourPhonon, phonon Boltzmann transport with three-phonon scattering and randomly sampled four-phonon processes, after a fit of force constants to given forces (18 atoms, 405 three-phonon q-points): 14 min on 16 vCPUs (AMD EPYC).", "Together these used 11 vCPU-hours."]}}